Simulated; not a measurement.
{"formula": "Y3AsO6", "space_group": "Cmc2_1", "property": "surface energy and band edges", "of": {"face": "(1 1 0)", "terminations": ["O, with As at 0.31 Å beneath it as cut", "Y, with O at 0.14 Å beneath it as cut"]}, "method": {"name": "r²SCAN on a slab, with HSE06 for the band edges that are marked so", "program": "dft", "known_error": "In our tests on ten faces, ionisation energies were on average 0.4 eV off in HSE06 and 0.8 in r²SCAN, and up to 1.1 and 1.7 too low (MgO), and seven faces' affinities 0.3 and 0.4 eV off on average, and up to 0.9 and 1.2; the surface energy is untested."}, "notes": ["The cut breaks 17.0 Y–O (2.14 to 2.71 Å) and 2.4 As–O (1.79 Å) bonds per nm², for the two new faces together.", "The slab's two sides differ, so its energy and stress are their means, and any pair of numbers is in the order of the terminations.", "The slab is bare and stoichiometric. A learned potential (PET-OMat) chose its cut and starting positions, from which r²SCAN relaxed it, with its middle held. A reconstruction may have been missed.", "The remaining notes are on the crystal's structure and ground state.", "The gap in r²SCAN is typically 20 to 30% too narrow, by our tests."], "caution": "Some of these results are doubtful; see the notes after them.", "values": {"mean_surface_energy_J_per_m2": 0.79, "ionisation_energy_eV": [4.63, 5.02], "electron_affinity_eV": [1.39, 1.78], "ionisation_energy_hse06_eV": [5.1, 5.6], "electron_affinity_hse06_eV": [0.99, 1.49], "mean_tensile_surface_stress_averaged_over_directions_N_per_m": 0.6, "outer_atoms_move_out_from_slab_middle_A": [{"O": -0.77}, {"Y": -0.87}]}, "structure": {"cell": {"a": 8.775, "b": 11.015, "c": 5.864}, "sites": [["Y", "4a", 0, 0.0973, 0], ["Y", "8b", 0.1952, 0.3924, 0.0406], ["As", "4a", 0, 0.3243, 0.5922], ["O", "4a", 0, 0.279, 0.1281], ["O", "4a", 0, 0.4611, 0.7704], ["O", "8b", 0.1536, 0.2447, 0.7266], ["O", "8b", 0.1637, 0.0133, 0.2692]], "relaxed_in": "r²SCAN", "starting_structure": "a calculated one from the Alexandria database", "slab": {"atoms": 60, "thickness_A": 20.6, "surface_cell": {"a": 5.86, "b": 7.04, "gamma": 90.0}}}, "ground_state": {"method": "r²SCAN", "program": "dft", "energy_above_hull_meV_per_atom": 72, "magnetic_order": "none"}, "notes_on_the_results": {"notes": ["Relaxing forms new As–O bonds of 1.79 Å in place of severed ones.", "It moves O atoms by up to 1.6 Å, so the values are of a face that has rearranged, and may no longer end as it was cut.", "The surface stress isn't converged with thickness: a thinner slab gives 0.9 N/m."]}, "run_times": {"this_property": ["The learned potential PET-OMat, first guess at the structure, which DFT may not use (20 atoms): 10 s on 4 vCPUs (Intel Xeon).", "The learned potential PET-OMat, screening and relaxations of candidate slabs, 5 runs (at most 128 atoms): from 1.8 min (1 face) to 12 min (13 faces) on 16 vCPUs, summing to 27 min.", "r²SCAN single point, 23 runs: from 6 s (40 atoms, 6 k-points, cell with vacuum) to 13 min (120 atoms, 32 k-points, cell with vacuum) on 16 vCPUs, summing to 68 min.", "r²SCAN single point, 6 runs: from 22 s (20 atoms, 48 k-points) to 57 s (20 atoms, 140 k-points) on 4 vCPUs (Intel Xeon), summing to 3.8 min.", "r²SCAN relaxation in a fixed cell, 6 runs (cell with vacuum): from 17 s (40 atoms, 9 k-points, 6 steps) to 4.5 min (120 atoms, 6 k-points, 10 steps) on 16 vCPUs, summing to 9.6 min.", "r²SCAN single point with band energies, 3 runs (cell with vacuum): from 1.8 min (60 atoms, 12 k-points, bands at 29 k-points) to 2.6 min (120 atoms, 6 k-points, bands at 17 k-points) on 16 vCPUs, summing to 6.4 min.", "r²SCAN single point with band energies (20 atoms, 36 k-points, bands at 1 k-point): 16 s on 4 vCPUs (Intel Xeon).", "HSE06 single point with band energies (20 atoms, 36 k-points, bands at 2 k-points): 35 s on 16 vCPUs (Intel Xeon).", "HSE06 single point, 2 runs (40 atoms, 6 k-points, cell with vacuum): 71 to 86 s each on 16 vCPUs.", "Together these used 31 vCPU-hours.", "These runs were for 7 cuts of its faces together."]}}